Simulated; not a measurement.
{"formula": "SrPtAl2Ge", "space_group": "I4mm", "property": "relaxed structure and formation energy", "method": {"name": "r²SCAN", "program": "dft", "known_error": "On alloys and other crystals with few anions or none in our tests, it missed measured formation enthalpies by 0.05 eV per atom and volumes by 1.5% on average. Its competing phases and elements may have used one too. Put on one zero, their energies agreed within 0.13 meV per atom in nine of ten, but about one magnetic run in fifty ended in another state."}, "notes": ["A learned potential took the relaxation's first steps, and DFT finished it. No distortion of lower symmetry was looked for, except any that an order of spins or orbitals brings, so the crystal may be unstable against one.", "The values with spin–orbit coupling rest on a further run, with no atom moved. All the others leave it out.", "The hull is built from a list of measured and predicted phases of these elements, in the same method. Most of those were relaxed by a learned potential and then loosely by DFT, which in a few left the potential's cell as it was.", "In our tests the cohesive energies of 22 transition metals missed by 0.4 eV per atom on average, and a compound carries its elements' errors in proportion.", "The states at the Fermi level are averaged over about 0.1 eV.", "Our list of phases has no other structure of this formula, so none was compared."], "structure": {"cell": {"a": 4.235, "c": 11.227}, "sites": [["Sr", "2a", 0, 0, 0], ["Pt", "2a", 0, 0, 0.3632], ["Al", "4b", 0, 0.5, 0.2474], ["Ge", "2a", 0, 0, 0.5971]], "relaxed_in": "r²SCAN", "before_relaxation": {"source": "a guess, made by putting other elements into another crystal's structure, and relaxing or resizing it with learned potentials", "space_group": "I4mm", "cell": {"a": 4.282, "c": 11.058}, "sites": [["Sr", "2a", 0, 0, 0], ["Pt", "2a", 0, 0, 0.3651], ["Al", "4b", 0, 0.5, 0.2484], ["Ge", "2a", 0, 0, 0.5996]]}}, "values": {"formation_energy_eV_per_atom": -0.875, "energy_above_hull_meV_per_atom": 0, "cohesive_energy_eV_per_atom": 4.58, "band_gap_eV": 0.0, "states_at_fermi_level_per_eV_per_atom": 0.29, "unenhanced_sommerfeld_coefficient_mJ_per_K2_per_mol_of_atoms": 0.68, "density_g_per_cm3": 6.75, "volume_Å3_per_atom": 20.14, "magnetic_order": "none", "formation_energy_with_spin_orbit_eV_per_atom": -0.868, "band_gap_with_spin_orbit_eV": 0.0, "states_at_fermi_level_with_spin_orbit_per_eV_per_atom": 0.29, "dimensions_of_bonding": 3, "is_polar": true, "nearest_neighbours_Å": {"Pt–Al": 2.49, "Pt–Ge": 2.63, "Sr–Ge": 3.19}, "neighbours": {"Sr": "4 Ge at 3.19 Å, 4 Pt at 3.37 Å and 8 Al (4 at 3.49 and 4 at 3.54 Å)", "Pt": "4 Al at 2.49 Å, 1 Ge at 2.63 Å and 4 Sr at 3.37 Å", "Al": "2 Pt at 2.49 Å, 2 Ge at 2.71 Å, 4 Al at 2.99 Å and 4 Sr (2 at 3.49 and 2 at 3.54 Å) [distorted cuboctahedron]", "Ge": "1 Pt at 2.63 Å, 4 Al at 2.71 Å and 4 Sr at 3.19 Å"}, "lowest_mixture_of_other_formulas": [{"formula": "PtAl2", "space_group": "Fm-3m", "share_of_atoms": 0.6, "formation_energy_eV_per_atom": -0.966, "structure_is_from": "the Materials Project"}, {"formula": "SrGe", "space_group": "Cmcm", "share_of_atoms": 0.4, "formation_energy_eV_per_atom": -0.721, "structure_is_from": "the Materials Project"}], "energy_above_that_mixture_meV_per_atom": -7}, "notes_on_the_results": {"notes": ["The formation energy is relative to fcc Sr (ferromagnetic in r²SCAN, unlike the real metal; the moments lower it by about 8 meV per atom), fcc Pt, fcc Al and diamond Ge.", "The relaxed crystal is itself among the listed phases, one built by analogy with a form of LaPtAl₂Ge.", "No moments survive from a start with parallel spins."]}, "run_times": {"relaxation_and_ground_state": ["The learned potential PET-MAD, first guess at the structure, which DFT may not use (5 atoms): 14 s on 4 vCPUs (Intel Xeon).", "r²SCAN single point, 4 runs (5 atoms): from 8 s (100 k-points, spin-polarised) to 13 s (864 k-points) on 4 vCPUs (AMD EPYC), summing to 42 s.", "r²SCAN relaxation (5 atoms, 400 k-points, 6 steps): 19 s on 4 vCPUs (AMD EPYC).", "r²SCAN single point with band energies (5 atoms, 512 k-points, bands at 187 k-points): 21 s on 4 vCPUs (AMD EPYC).", "r²SCAN single point with density of states (5 atoms, 243 k-points, 1,944-point k-mesh for the density of states): 16 s on 4 vCPUs (AMD EPYC).", "r²SCAN+SOC single point with density of states (5 atoms, 243 k-points, 1,944-point k-mesh for the density of states): 19 s on 16 vCPUs (AMD EPYC).", "Together these used 13 vCPU-minutes."]}}